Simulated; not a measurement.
{"formula": "ScMgAgAl", "space_group": "F-43m", "property": "optical response and colour of a metal", "method": {"name": "r²SCAN", "program": "dft", "known_error": "In our tests on 21 metals, its reflectance near 633 nm missed the measured one by 4 percentage points in the median, but by 19 to 28 in copper, TiN and AuAl₂, and in an earlier test by 38 in VN."}, "notes": ["The spectrum is that of independent particles, without local fields or spin–orbit coupling. The free electrons' damping isn't calculated, but taken as 0.1 eV. The transitions between bands are smeared by 0.1 eV, and their lifetimes, which would smooth peaks and dips, are left out.", "A reflectance is a flat surface's at normal incidence, and the colour is that of its mirror reflection in daylight. They and ε are means over polarisations. The film is free-standing and has that mean ε, and the sunlight is AM1.5G. The sphere is far smaller than the wavelength, and a value for a range is a mean over photon energy. The dip is the lowest clear local minimum from 390 to 750 nm, and its place is only rough.", "r²SCAN puts the filled d bands of Ag too high, so any transitions from them begin too low, in a true metal by some tenths of an eV.", "The lowest plasmon is taken as the first energy at which ε₁ rises through zero with an ε₂ under 2, or under 5 if that zero is sharp. The strongest peak of energy loss can lie far higher. Over 8 eV ε₁ often grazes zero, so the plasmon can be many eV wide, and another zero could have counted. Its energy hasn't been tested against measurement."], "structure": {"cell": {"a": 6.712}, "sites": [["Sc", "4a", 0, 0, 0], ["Mg", "4b", 0.5, 0.5, 0.5], ["Ag", "4c", 0.25, 0.25, 0.25], ["Al", "4d", 0.75, 0.75, 0.75]], "relaxed_in": "r²SCAN", "starting_structure": "a calculated one from the Alexandria database"}, "values": {"unscreened_plasma_energy_of_free_electrons_eV": 5.23, "lowest_plasmon_eV": 12.52, "interband_onset_eV": null, "reflectance_percent": {"450 nm": 41, "550 nm": 46, "633 nm": 52, "650 nm": 52}, "permittivity_at_633_nm": {"ε1": -2.8, "ε2": 13}, "dip_in_reflectance": {"wavelength_nm": 470, "reflectance_percent": 38}, "interband_ε2": {"0.5 eV": 12, "0.75 eV": 15, "1 eV": 35, "1.25 eV": 32, "1.5 eV": 18, "2 eV": 13, "3 eV": 13, "5 eV": 8.1}, "plasmonic_quality_−ε1/ε2_at_633_nm": 0.21, "colour_CIELAB": {"L*": 74, "a*": 4, "b*": 7, "C*": 8}, "sunlight_absorbed_by_an_opaque_piece_percent": 42, "daylight_through_a_10_nm_film_percent": 36, "absorption_of_a_small_sphere_in_water_um2_per_um3": {"400 to 700 nm": 19, "700 to 1350 nm": 6.0}, "mean_interband_ε2_from_800_to_2500_nm": 24}, "ground_state": {"method": "r²SCAN", "program": "dft", "energy_above_hull_meV_per_atom": 64, "magnetic_order": "none"}, "notes_on_the_results": {"notes": ["The mean ε₁ first rises through zero at 0.87 eV, but with an ε₂ of 28 that is too damped to count as a plasmon. The lowest zero that is sharp, or has little loss, is the plasmon at 12.52 eV.", "Up to 8 eV, the mean ε₂ of the transitions between bands has local peaks of 38 at 1.1 eV, 16 at 3.4 eV and 2.0 at 7.8 eV. It is already over 1 at 0.3 eV, the lowest energy that is looked at, so no onset is given. A clear window, in which it stays under 1 just above the plasmon, is looked for only where the plasmon lies under 5 eV.", "Between 0.5 and 5 eV, a small sphere of it in water absorbs with its most prominent peak at 2.44 eV, where its cross-section for each volume is 22 μm² per μm³ and ε is 0.45 + 10i. By 5 eV that cross-section has risen further, to 65. The sphere's plasmon needs ε₁ near −3.5 and a small ε₂."]}, "run_times": {"this_property": ["r²SCAN single point with independent-particle optics (4 atoms, 9×9×9 k-mesh, 50 bands, k·p interpolation between the k-points): 14 s on 4 vCPUs (AMD EPYC)."]}}